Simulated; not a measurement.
{"formula": "Cu2CdGeTeSe3", "space_group": "Cm", "property": "Seebeck coefficient against doping and temperature", "of": {"carriers": "electrons"}, "method": {"name": "Boltzmann equation at a constant relaxation time, on r²SCAN's bands with spin–orbit coupling and without rVV10", "program": "The DFT code and BoltzTraP2 26.3.1", "known_error": "In our tests on six undoped semimetals at 300 K, it had the wrong sign in four, and missed the measured coefficients by 9 to 177 μV/K. In later tests with the DFT code on ScAs and WSi₂, whose bands overlap by over 1 eV, it had the right signs, and missed their small coefficients by up to 7 μV/K. In our tests on 18 doped crystals with gaps under 1 eV in r²SCAN, it missed 76 measured coefficients by 24 μV/K in the median, and nine in ten by under 100."}, "notes": ["BoltzTraP2 interpolated the bands from 359 k-points that symmetry leaves distinct, and misses further points near the edges by about 1 meV.", "The undoped values hang on the gap, and the coefficient above all on the assumption that electrons and holes have the same relaxation time.", "Each mass is that of one parabolic band with as many electrons and the same conductivity or Seebeck coefficient. Those are of the electrons alone, and count the undoped crystal's own among them.", "The values without an axis are for grains of all orientations side by side. In so low a symmetry the axes are the conductivity's principal ones, which are found anew at each doping and temperature.", "While one sign of carrier conducts, the coefficient depends on how the relaxation time changes with energy, and not on its length. The second set of values has scattering in proportion to the density of states, which in doped crystals missed measurements by more, nearly always falling short, and sometimes had the wrong sign.", "Doping only moves the Fermi level in the static crystal's bands, which is crude at 10²¹ per cm³. Phonon drag and polarons are left out, and whether the crystal can be so doped or so heated isn't calculated.", "The remaining notes are on the crystal's structure and ground state.", "The ground state's two gaps alone don't show whether spin–orbit coupling has inverted the bands.", "r²SCAN+rVV10 puts Cu's and Ag's filled d levels too high, so such a compound's gap is typically 0.6 to 1.1 eV too narrow, and can close."], "caution": "Some of these results are doubtful; see the notes after them.", "structure": {"cell": {"a": 8.29, "b": 8.259, "c": 6.937, "beta": 125.91}, "sites": [["Cu", "4b", 0, 0.2365, 0], ["Cd", "2a", 0.4921, 0, 0.4749], ["Ge", "2a", 0.978, 0, 0.4824], ["Te", "2a", 0.3632, 0, 0.7678], ["Se", "2a", 0.8868, 0, 0.7536], ["Se", "4b", 0.3545, 0.2704, 0.2157]], "relaxed_in": "r²SCAN+rVV10", "starting_structure": "a calculated one from the Open Quantum Materials Database"}, "values": {"net_doping_per_cm3": [1e+18, 1e+19, 1e+20, 1e+21], "seebeck_coefficient_microvolt_per_K": {"300 K": [-130, -76, -47, null], "600 K": [-128, -149, -94, null], "900 K": [-100, -142, -135, null]}, "seebeck_coefficient_with_scattering_by_density_of_states_microvolt_per_K": {"300 K": [-60, 32, 1, null], "600 K": [-71, -5, 13, null], "900 K": [-52, -32, 19, null]}, "seebeck_coefficient_by_axis_microvolt_per_K": {"best conducting": {"300 K": [-130, -71, -50, null], "600 K": [-132, -142, -99, null], "900 K": [-71, -129, -141, null]}, "second": {"300 K": [-128, -81, -46, null], "600 K": [-104, -154, -91, null], "900 K": [-107, -143, -132, null]}, "third": {"300 K": [-135, -77, -45, null], "600 K": [-154, -152, -91, null], "900 K": [-128, -156, -130, null]}}, "conductivity_over_relaxation_time_1e18_per_ohm_m_s": {"300 K": [0.41, 2.2, 10, null], "600 K": [0.79, 1.9, 9.9, null], "900 K": [1.9, 2.4, 8.9, null]}, "conductivity_over_relaxation_time_by_axis_1e18_per_ohm_m_s": {"best conducting": {"300 K": [0.48, 2.4, 12, null], "600 K": [0.88, 2.1, 11, null], "900 K": [2.2, 2.6, 9.9, null]}, "second": {"300 K": [0.41, 2.1, 11, null], "600 K": [0.83, 1.9, 10, null], "900 K": [2.0, 2.5, 9.2, null]}, "third": {"300 K": [0.34, 1.9, 8.8, null], "600 K": [0.66, 1.6, 8.4, null], "900 K": [1.6, 2.0, 7.5, null]}}, "undoped_seebeck_coefficient_microvolt_per_K": {"300 K": -158, "600 K": -110, "900 K": -93}, "undoped_seebeck_coefficient_with_scattering_by_density_of_states_microvolt_per_K": {"300 K": -164, "600 K": -82, "900 K": -55}, "undoped_seebeck_coefficient_by_axis_microvolt_per_K": {"best conducting": {"300 K": -170, "600 K": -117, "900 K": -63}, "second": {"300 K": -117, "600 K": -77, "900 K": -101}, "third": {"300 K": -194, "600 K": -144, "900 K": -124}}, "undoped_conductivity_over_relaxation_time_1e18_per_ohm_m_s": {"300 K": 0.11, "600 K": 0.71, "900 K": 1.9}, "undoped_conductivity_over_relaxation_time_by_axis_1e18_per_ohm_m_s": {"best conducting": {"300 K": 0.13, "600 K": 0.78, "900 K": 2.1}, "second": {"300 K": 0.11, "600 K": 0.76, "900 K": 2.0}, "third": {"300 K": 0.086, "600 K": 0.58, "900 K": 1.6}}, "undoped_carriers_of_each_sign_per_cm3": {"300 K": 2.1e+17, "600 K": 2.5e+18, "900 K": 1.1e+19}, "fermi_level_above_the_conduction_band_bottom_eV": {"300 K": [0.06, 0.2, 0.38, null], "600 K": [0.07, 0.15, 0.36, null], "900 K": [0.09, 0.13, 0.32, null]}, "conductivity_mass_in_electron_masses": {"300 K": [0.07, 0.13, 0.27, null], "600 K": [0.12, 0.16, 0.29, null], "900 K": [0.2, 0.22, 0.32, null]}, "seebeck_mass_in_electron_masses": {"300 K": [0.052, 0.12, 0.34, null], "600 K": [0.1, 0.15, 0.36, null], "900 K": [0.21, 0.23, 0.39, null]}, "highest_power_factor_over_relaxation_time_1e10_W_per_m_K2_s": {"300 K": 2.8, "600 K": 9.7, "900 K": 18}, "doping_at_that_power_factor_per_cm3": {"300 K": 2e+20, "600 K": 3e+20, "900 K": 3e+20}, "seebeck_coefficient_at_that_power_factor_microvolt_per_K": {"300 K": -38, "600 K": -71, "900 K": -100}, "with_a_coefficient_of_at_least_100_microvolt_per_K": {"highest_power_factor_over_relaxation_time_1e10_W_per_m_K2_s": {"300 K": 0.74, "600 K": 8.3}, "doping_at_that_power_factor_per_cm3": {"300 K": 2e+18, "600 K": 8e+19}, "seebeck_coefficient_at_that_power_factor_microvolt_per_K": {"300 K": -101, "600 K": -100}}, "gap_of_these_bands_eV": 0.1}, "ground_state": {"method": "r²SCAN+rVV10", "program": "dft", "energy_above_hull_meV_per_atom": 17, "magnetic_order": "none"}, "notes_on_the_results": {"notes": ["The undoped crystal's own electrons and holes change the coefficient by 10 μV/K or more up to 10¹⁸ per cm³ at 600 K and up to 10¹⁹ at 900 K, and the second set's often at heavier doping and lower temperature too. Those values hang on the gap, and on giving electrons and holes the same relaxation time. r²SCAN usually makes a gap too narrow. HSE06 gives these bands a gap of 0.72 eV.", "The bands have a gap of 0.10 eV, against a gap of 0.16 eV without spin–orbit coupling. A narrow gap or an overlap can change much with the method, and these results with it.", "Within 0.3 eV of their bottom, the conduction bands have minima at Γ (one valley) and at the zone-boundary point k = (0, 1, 0) (one valley, 0.21 eV higher). Here k is in the reciprocal axes of the conventional cell. Valleys with a barrier of under 15 meV between them count as one.", "A null Seebeck coefficient at one doping is where the Fermi level would lie over 0.5 eV beyond the gap, which wasn't calculated.", "The highest power factor is sought among the dopings of 10¹⁷ to 10²¹ per cm³ that give the coefficient the carriers' own sign, and leave the Fermi level within 0.5 eV of the gap. At 300 and 600 K its coefficient is under 100 μV/K in size, so the carriers' own conduction of heat would leave a poor thermoelectric."]}, "run_times": {"this_property": ["r²SCAN single point, 2 runs (8 atoms): 12 s (60 k-points) and 26 s (200 k-points) on 4 vCPUs (AMD EPYC).", "r²SCAN single point with band energies (8 atoms, 128 k-points, bands at 172 k-points): 19 s on 16 vCPUs (AMD EPYC).", "r²SCAN single point with band energies (8 atoms, 128 k-points, bands at 15 k-points): 20 s on 4 vCPUs (AMD EPYC).", "r²SCAN+SOC single point with band energies, 2 runs (8 atoms, 100 k-points): 35 s (bands at 63 k-points) and 41 s (bands at 42 k-points) on 16 vCPUs (AMD EPYC).", "r²SCAN+SOC single point with band energies, 2 runs (8 atoms, 100 k-points): 2.1 min (bands at 162 k-points) and 3.0 min (bands at 128 k-points) on 4 vCPUs.", "BoltzTraP2, band interpolation and Boltzmann transport (8 atoms, 10 bands, 359 irreducible k-points): 22 s on 4 vCPUs (Intel Xeon).", "BoltzTraP2, band interpolation and search for valleys (8 atoms, 10 bands, 359 irreducible k-points): 20 s on 4 vCPUs (Intel Xeon).", "Together these used 52 vCPU-minutes."]}}